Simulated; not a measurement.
{"formula": "Y3TaO7", "space_group": "Cmcm", "property": "surface energy and band edges", "of": {"face": "(0 1 1)", "termination": "O, with 2 O at 0.17 Å beneath it as cut"}, "method": {"name": "r²SCAN on a slab, with HSE06 for the band edges that are marked so", "program": "dft", "known_error": "In our tests on ten faces, ionisation energies were on average 0.4 eV off in HSE06 and 0.8 in r²SCAN, and up to 1.1 and 1.7 too low (MgO), and seven faces' affinities 0.3 and 0.4 eV off on average, and up to 0.9 and 1.2; the surface energy is untested."}, "notes": ["The band edges are the crystal's own, and leave out the face's states in the gap.", "The cut breaks 12.6 Y–O (2.27 to 2.41 Å) and 2.1 Ta–O (1.99 Å) bonds per nm², for the two new faces together.", "The slab is bare and stoichiometric. A learned potential (PET-OMat) chose its cut and starting positions, from which r²SCAN relaxed it, with its middle held. A reconstruction may have been missed.", "The remaining notes are on the crystal's structure and ground state.", "In a wide-gap oxide of Ti, V, Nb, Ta, Mo or W, the gap in r²SCAN is typically 0 to 15% below the measured edge of absorption, by our tests.", "With spin–orbit coupling a gap in r²SCAN is usually too narrow, so it needn't be nearer the real one than the gap without."], "values": {"surface_energy_J_per_m2": 1.02, "ionisation_energy_eV": 6.32, "electron_affinity_eV": 2.25, "ionisation_energy_hse06_eV": 7.03, "electron_affinity_hse06_eV": 1.87, "gap_at_face_eV": 3.77, "filled_surface_states_above_valence_top_eV": 0.19, "empty_surface_states_below_conduction_bottom_eV": 0.1, "tensile_surface_stress_averaged_over_directions_N_per_m": 2.5, "outer_atoms_move_out_from_slab_middle_A": {"O": 0.01}}, "structure": {"cell": {"a": 7.405, "b": 10.488, "c": 7.466}, "sites": [["Y", "4a", 0, 0, 0], ["Y", "8g", 0.2329, 0.267, 0.25], ["Ta", "4b", 0, 0.5, 0], ["O", "4c", 0, 0.138, 0.25], ["O", "4c", 0, 0.4342, 0.25], ["O", "4c", 0, 0.8709, 0.25], ["O", "16h", 0.1968, 0.3754, 0.532]], "relaxed_in": "r²SCAN", "starting_structure": "a calculated one from the Materials Project", "slab": {"atoms": 132, "thickness_A": 18.2, "surface_cell": {"a": 7.41, "b": 12.87, "gamma": 90.0}}}, "ground_state": {"method": "r²SCAN", "program": "dft", "energy_above_hull_meV_per_atom": 0, "magnetic_order": "none"}, "notes_on_the_results": {"notes": ["The values leave out spin–orbit coupling, which takes the crystal's gap from 4.06 to 3.96 eV, and can move both band edges."]}, "run_times": {"this_property": ["The learned potential PET-OMat, first guess at the structure, which DFT may not use (22 atoms): 9 s on 4 vCPUs (AMD EPYC).", "The learned potential PET-OMat, screening and relaxations of candidate slabs, 4 runs: from 3.3 min (at most 200 atoms, 1 face) to 13 min (at most 128 atoms, 13 faces) on 16 vCPUs (AMD EPYC), summing to 25 min.", "r²SCAN relaxation in a fixed cell, 6 runs (cell with vacuum): from 27 s (44 atoms, 9 k-points, 8 steps) to 78 s (132 atoms, 6 k-points, 7 steps) on 16 vCPUs (AMD EPYC), summing to 4.5 min.", "r²SCAN single point, 9 runs (cell with vacuum): from 16 s (88 atoms, 2 k-points) to 40 s (66 atoms, 12 k-points) on 16 vCPUs (AMD EPYC), summing to 4.6 min.", "r²SCAN single point, 5 runs: from 10 s (22 atoms, 48 k-points) to 43 s (44 atoms, 4 k-points, cell with vacuum) on 4 vCPUs (AMD EPYC), summing to 1.9 min.", "r²SCAN single point with band energies, 3 runs (cell with vacuum): from 45 s (66 atoms, 16 k-points, bands at 13 k-points) to 3.5 min (66 atoms, 12 k-points, bands at 20 k-points) on 16 vCPUs, summing to 6.0 min.", "r²SCAN single point with band energies, 2 runs (22 atoms, bands at 1 k-point): 8 s (3×3×3 k-mesh) and 9 s (36 k-points) on 4 vCPUs (AMD EPYC).", "HSE06 single point with band energies (22 atoms, 3×3×3 k-mesh, bands at 3 k-points): 21 s on 16 vCPUs (AMD EPYC).", "HSE06 single point (88 atoms, 2 k-points, cell with vacuum): 13 min on 32 vCPUs (AMD EPYC).", "HSE06 single point, 2 runs (44 atoms, 4 k-points, cell with vacuum): 3.5 to 9.2 min each on 16 vCPUs (AMD EPYC).", "Together these used 21 vCPU-hours.", "These runs were for 3 cuts of its faces together."]}}